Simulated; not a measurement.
{"stack_from_the_bottom_up": "NiSi(010) | about 7.5 O atoms per nm² | NiSi(010)", "subject": "The electrical resistance and the adhesion of a join that holds foreign atoms, such as an etch, a precursor or the air leaves, as at the floor of a via in a chip's wiring.", "series": ["Conductors on both sides of about 7.5 O atoms per nm² (what changes is the conductor)", "O between two crystals of NiSi(010) (what changes is its amount)", "About 7.5 foreign atoms per nm² between two crystals of NiSi(010) (what changes is their element)"], "method": {"structure": "Plane-wave PAW r²SCAN in our DFT code, at 0 K, with a smooth cutoff centred on 540 eV and no spin–orbit coupling. The slab has 116 atoms and 57 Å², with vacuum beyond it and a dipole correction. Its crystals share one plane lattice, at which each bulk was relaxed along the normal. Each lead's outer planes keep that bulk's spacing, and the upper ones move as one block. The rest was relaxed with 14 k-points in the plane and 0.2 eV of Gaussian smearing, without spin.", "search": "The learned potentials PET-MAD-XS and PET-MAD proposed forms, in 900 relaxations and short anneals. Those varied each crystal's translation and twin, the foreign atoms' places, those of a compound's unlike atoms, and the number of each lead's atoms at its face (by whole formula units), which come from or go to its bulk. 4 of 4 independent searches ended within 0.01 J/m² of PET-MAD's lowest. r²SCAN relaxed 13 forms, and the lowest that kept both leads' crystals whole is given. The faces, their orientation and the repeat were chosen, and the foreign atoms were kept at the join and from forming a gas's molecules, so their loss wasn't tried.", "resistance": "Landauer transmission at zero bias between two semi-infinite perfect crystals, from plane-wave PAW DFT in our DFT code, in r²SCAN, PBEsol and LAK (the meta-GGA of Lebeda, Aschebrock and Kümmel), all on one structure. The junction's potential comes from a slab of 212 atoms, with about 15 Å or more of each crystal, k-points that span 38 Å or more, a Gaussian smearing of 0.1 eV and no search for lower electronic states. Each crystal's potential comes from a bulk run of its own. The plane waves fade out smoothly around 540 eV in r²SCAN, 510 eV in PBEsol and 570 eV in LAK. The conductance per area, G, is averaged over the electrons' energies at 300 K, with the atoms at rest, and is summed over 74 inequivalent k-points in r²SCAN, on a fixed mesh of 12×12. With G₁ and G₂ the perfect crystals' ballistic conductances, the specific resistance is 1/G − (1/G₁ + 1/G₂)/2, a formula that takes the arriving electrons' directions to be randomised. 1 fΩ m² is 10⁻¹⁵ Ω m².", "adhesion": "The work of separation is the least that was found for a cut at the join, with the foreign atoms free to take any place on either face, so a fast crack may need more. The leads' atoms only relax after each such move, though that can rebuild a face. None comes from or goes to the bulk on parting, so the faces keep any vacancies of the join. The potentials relaxed 694 partings, and r²SCAN their best 6. Those came from two independent searches, whose works agreed within 0.01 J/m². They tried other places for the foreign atoms only in cuts that ran among them or within about a plane of the nearest, though then from any depth, and only relaxed the other cuts. Each half keeps the stack's plane lattice, and was shaken and relaxed by r²SCAN, with no other search for reconstructions. The energies are single points with 30 k-points and 0.15 eV of smearing, extrapolated to none, each with a search for lower electronic states, which tries other magnetic orders in r²SCAN only. PBEsol and RPBE use r²SCAN's structures, scaled evenly to their own mean volume of the two leads."}, "checks_and_errors": {"resistance": "This method missed its lab check. On sharp joins of 27 pairs of elemental metals, the main method differed from the resistances measured in cold, mostly sputtered multilayers by a factor of 1.8 on average, with 16 too high, and several off by over threefold. A magnet counted by a quarter of the sum of its two spins' resistances. Without the 4 pairs that mix most in those samples the mean factor was 1.6. Where two pairs' measurements differ by over 75%, it ordered them rightly 83% of the time. Through a layer of h-BN it was many orders of magnitude under the one measurement, whose transferred sheet may not have been in clean contact. We found no usable measurement for a conducting liner, a residue or a compound's join. As a second code, SIESTA with TBtrans repeated 88 of our smaller junctions in PBEsol, on the same structures and by the same formula. Of those, 53 had a liner or residue, and 81 were drawn at random. It gave no result on 2 more. It hadn't finished 2 more. Our DFT code's whole resistance differed from SIESTA's by a median 1.9%, and by at most 17%.", "adhesion": "Works of adhesion missed our lab check, on 12 similar pairs, nearly all with Cu. Clean cells at 0 K differed from the measurements, most of which were made hot, by 99% of their size on average (10 too high).", "our_tests_of_these_stacks": "In 12 stacks, longer leads with refined k-points moved the resistance by under 4%, but by 9% through graphene. In eight, denser k-points moved the work by under 1%. The structure is far less sure. Nearly tied forms have differed twofold in resistance. In ten such joins a repeat of 1.6 to 2 times the area, with nearly the same amount, changed the resistance by a median 11% and by up to 33%. It changed the work by a median 11% and by up to 43%, except that the weakest join's doubled. Those changes include any misses of the searches. In 12 drawn at random, a search of twice the effort from another seed ended over 0.01 J/m² lower twice and higher twice, by up to 0.09 J/m² (about 4% of a typical work). ", "limits": "A join with foreign atoms is in the lowest form that was found with the conductors' faces free to rearrange, and not as a process would leave it. Leads of one conductor are aligned or twinned, so their clean join has no ordinary grain boundary and little or no resistance, whereas two conductors' has its own. The repeat is too small for wide islands. Semilocal functionals can make an oxide or a halide conduct too well."}, "layers_in_r²SCAN": {"lower NiSi": {"crystal": "MnP type", "axes_of_its_indices_A": [5.1, 3.3, 5.6], "surface_cells": 2, "principal_strains_in_the_plane_percent": [0.0, 0.0], "strain_along_the_normal_percent": 0.0}, "O": {"atoms": {"O": 4}, "atoms_per_nm2": 7.0, "range_of_their_heights_A": 0.01}, "upper NiSi": {"crystal": "MnP type", "axes_of_its_indices_A": [5.1, 3.3, 5.6], "surface_cells": 2, "principal_strains_in_the_plane_percent": [0.0, 0.0], "strain_along_the_normal_percent": 0.0, "least_angle_between_its_closest_rows_and_those_of_the_crystal_below_deg": 0}, "the_conductor's_atoms_at_the_join_beyond_two_perfect_faces": 0}, "resistance": {"by_method": {"r²SCAN": {"specific_resistance_fOhm_m2": 2.79, "conductance_per_fOhm_m2": 0.218, "perfect_crystal's_ballistic_conductance_per_fOhm_m2": 0.557, "percent_of_channels_reflected": 60.9, "change_in_the_resistance_on_every_other_k_point_percent": 2.6}, "PBEsol": {"specific_resistance_fOhm_m2": 2.34, "conductance_per_fOhm_m2": 0.244, "perfect_crystal's_ballistic_conductance_per_fOhm_m2": 0.569, "percent_of_channels_reflected": 57.1, "change_in_the_resistance_on_every_other_k_point_percent": 1.3}, "LAK": {"specific_resistance_fOhm_m2": 3.05, "conductance_per_fOhm_m2": 0.2059, "perfect_crystal's_ballistic_conductance_per_fOhm_m2": 0.554, "percent_of_channels_reflected": 62.9, "change_in_the_resistance_on_every_other_k_point_percent": 1.0}}, "range_across_methods_as_percent_of_their_mean": 26.1, "what_it_adds_to_a_via_of_10_by_10_nm_in_r²SCAN_ohm": 27.9}, "adhesion": {"the weakest cut": {"work_of_separation_J_m2": {"r²SCAN": 1.99, "PBEsol": 2.08, "RPBE": 1.32}, "O_atoms_on_each_half": {"lower": 0, "upper": 4}, "outer_layers_of_each_relaxed_half_ending_at_its_face": {"lower": "4 Ni + 4 Si / 4 Ni + 4 Si / 4 Ni + 4 Si", "upper": "4 Ni + 4 Si / 4 Ni + 4 O + 4 Si (over 1.7 Å)"}, "work_functions_of_the_parted_faces_in_r²SCAN_eV": {"lower half": 4.85, "upper half": 5.4}}}, "other_low_forms": [{"r²SCAN_energy_over_the_given_form_J_m2": 0.045, "r²SCAN_specific_resistance_fOhm_m2": 2.74}, {"r²SCAN_energy_over_the_given_form_J_m2": 0.045, "r²SCAN_specific_resistance_fOhm_m2": 2.74}], "with_copper_for_comparison": {"Cu(111) | about 7.5 O atoms per nm² | Cu(111)": {"specific_resistance_fOhm_m2": {"r²SCAN": 1.27, "PBEsol": 1.19, "LAK": 1.32}, "work_of_separation_J_m2": {"r²SCAN": 1.55, "PBEsol": 1.49, "RPBE": 0.67}}}, "bonds_and_charges_in_r²SCAN": {"O": {"its_atoms": {"O": {"atoms": 4, "mean_bader_charge_e": -1.71}}, "their_neighbours": {"O-O": {"shortest_A": 2.55}, "O-Si": {"shortest_A": 1.62, "within_2.12_A": {"for_each_atom": 2.0, "mean_A": 1.62}}, "O-Ni": {"shortest_A": 2.84}}, "the_leads'_atoms_that_it_touches_beyond_that_range": {"Si": {"atoms": 8, "mean_bader_charge_e": 1.24}}}, "the leads' deeper relaxed planes": {"lower NiSi": {"Si": {"atoms": 12, "mean_bader_charge_e": 0.55}, "Ni": {"atoms": 12, "mean_bader_charge_e": -0.55}}, "upper NiSi": {"Ni": {"atoms": 12, "mean_bader_charge_e": -0.55}, "Si": {"atoms": 12, "mean_bader_charge_e": 0.55}}}, "net_bader_charge_e_per_nm2": {"O": -12.0}}, "notes": ["From the bottom up, the repeat's layers of atoms around the O are 4 Ni + 4 Si / 4 Ni + 4 Si / 4 O / 4 Ni + 4 Si / 4 Ni + 4 Si, with 1.6, 1.2, 1.2 and 1.6 Å between their mean heights. One plane there is crossed by no bond of under 2.6 Å between the leads' atoms."], "structure": {"about": "The relaxed slab. Its first 24 atoms and its next 24 are perfect crystal, which the lower and the upper lead continue.", "cell_A": [[7.5598, 0.0, 0.0], [0.6486, 7.5319, 0.0], [0.0, 0.0, 37.0]], "atoms_A": [["Si", 5.684, 3.922, 9.844], ["Si", 1.579, 0.156, 9.844], ["Si", 6.043, 0.783, 9.844], ["Si", 2.587, 4.549, 9.844], ["Ni", 2.607, 2.285, 9.844], ["Ni", 6.711, 6.051, 9.844], ["Ni", 4.482, 7.474, 9.844], ["Ni", 0.377, 3.708, 9.844], ["Si", 4.124, 1.502, 8.172], ["Si", 0.668, 5.268, 8.172], ["Si", 5.132, 5.896, 8.172], ["Si", 1.027, 2.13, 8.172], ["Ni", 6.333, 2.343, 8.172], ["Ni", 2.878, 6.109, 8.172], ["Ni", 0.0, 0.0, 8.172], ["Ni", 4.104, 3.766, 8.172], ["Si", 5.684, 3.922, 6.5], ["Si", 1.579, 0.156, 6.5], ["Si", 6.043, 0.783, 6.5], ["Si", 2.587, 4.549, 6.5], ["Ni", 2.607, 2.285, 6.5], ["Ni", 6.711, 6.051, 6.5], ["Ni", 4.482, 7.474, 6.5], ["Ni", 0.377, 3.708, 6.5], ["Ni", 7.215, 4.477, 25.507], ["Ni", 3.111, 0.711, 25.507], ["Ni", 5.989, 6.82, 25.507], ["Ni", 1.884, 3.054, 25.507], ["Si", 4.138, 2.841, 25.507], ["Si", 0.683, 6.607, 25.507], ["Si", 3.779, 5.979, 25.507], ["Si", 7.234, 2.213, 25.507], ["Ni", 3.488, 4.419, 27.179], ["Ni", 6.944, 0.653, 27.179], ["Ni", 2.262, 6.762, 27.179], ["Ni", 5.717, 2.996, 27.179], ["Si", 5.698, 5.26, 27.179], ["Si", 1.594, 1.494, 27.179], ["Si", 4.69, 0.867, 27.179], ["Si", 1.235, 4.633, 27.179], ["Ni", 7.215, 4.477, 28.851], ["Ni", 3.111, 0.711, 28.851], ["Ni", 5.989, 6.82, 28.851], ["Ni", 1.884, 3.054, 28.851], ["Si", 4.138, 2.841, 28.851], ["Si", 0.683, 6.607, 28.851], ["Si", 3.779, 5.979, 28.851], ["Si", 7.234, 2.213, 28.851], ["Si", 5.76, 3.915, 16.4], ["Si", 1.657, 0.149, 16.4], ["Si", 6.033, 0.698, 16.397], ["Si", 2.577, 4.465, 16.397], ["Ni", 2.602, 2.202, 16.495], ["Ni", 6.707, 5.968, 16.495], ["Ni", 4.556, 7.463, 16.499], ["Ni", 0.451, 3.696, 16.498], ["Si", 4.125, 1.521, 14.908], ["Si", 0.669, 5.287, 14.908], ["Si", 5.104, 5.89, 14.908], ["Si", 1.0, 2.124, 14.908], ["Ni", 6.318, 2.353, 14.764], ["Ni", 2.862, 6.118, 14.765], ["Ni", 7.545, 0.009, 14.764], ["Ni", 4.09, 3.775, 14.764], ["Si", 5.692, 3.946, 13.153], ["Si", 1.588, 0.18, 13.153], ["Si", 6.013, 0.772, 13.152], ["Si", 2.558, 4.538, 13.152], ["Ni", 2.597, 2.27, 13.188], ["Ni", 6.701, 6.036, 13.188], ["Ni", 4.493, 7.477, 13.188], ["Ni", 0.389, 3.711, 13.188], ["Si", 4.117, 1.501, 11.516], ["Si", 0.661, 5.267, 11.516], ["Si", 5.13, 5.9, 11.514], ["Si", 1.026, 2.134, 11.514], ["Ni", 6.331, 2.347, 11.507], ["Ni", 2.875, 6.113, 11.507], ["Ni", -0.005, 0.0, 11.507], ["Ni", 4.099, 3.766, 11.507], ["Ni", 7.22, 4.56, 18.857], ["Ni", 3.115, 0.794, 18.857], ["Ni", 5.914, 6.832, 18.852], ["Ni", 1.809, 3.066, 18.851], ["Si", 4.062, 2.846, 18.954], ["Si", 0.607, 6.612, 18.954], ["Si", 3.787, 6.065, 18.951], ["Si", 7.242, 2.299, 18.951], ["Ni", 3.504, 4.41, 20.587], ["Ni", 6.96, 0.645, 20.587], ["Ni", 2.277, 6.754, 20.586], ["Ni", 5.732, 2.988, 20.586], ["Si", 5.697, 5.242, 20.442], ["Si", 1.592, 1.476, 20.442], ["Si", 4.718, 0.872, 20.445], ["Si", 1.263, 4.638, 20.445], ["Ni", 7.225, 4.492, 22.163], ["Ni", 3.12, 0.726, 22.163], ["Ni", 5.978, 6.817, 22.163], ["Ni", 1.874, 3.051, 22.164], ["Si", 4.13, 2.817, 22.198], ["Si", 0.674, 6.583, 22.198], ["Si", 3.809, 5.991, 22.2], ["Si", 7.264, 2.225, 22.2], ["Ni", 3.491, 4.415, 23.844], ["Ni", 6.947, 0.649, 23.844], ["Ni", 2.267, 6.762, 23.845], ["Ni", 5.723, 2.996, 23.845], ["Si", 5.705, 5.261, 23.835], ["Si", 1.601, 1.495, 23.836], ["Si", 4.691, 0.862, 23.837], ["Si", 1.236, 4.628, 23.837], ["O", 4.907, 3.377, 17.673], ["O", 1.45, 7.143, 17.672], ["O", 3.18, 5.259, 17.679], ["O", 6.635, 1.494, 17.678]]}, "run_times": ["r²SCAN relaxation of a bulk crystal, in our DFT code (8 atoms): 35 s on 16 vCPUs (AMD EPYC).", "r²SCAN relaxation of the bulk crystals on their common plane lattice, in our DFT code (8 atoms): 39 s on 16 vCPUs (AMD EPYC).", "search for the stack's forms with the learned potentials PET-MAD-XS and PET-MAD, 4 runs (116 atoms): 1,356 to 3,980 s each on 16 vCPUs (AMD EPYC, Intel Xeon).", "r²SCAN relaxation of the stack, in our DFT code, 13 runs (114 to 122 atoms): 16 to 35 s each on one H200.", "r²SCAN single point of a strained bulk crystal, in our DFT code (8 atoms): 70 s on 16 vCPUs (AMD EPYC).", "r²SCAN single point, in our DFT code, 5 runs (56 to 116 atoms): 25 to 55 s each on one H200.", "search for the weakest cut with the learned potentials PET-MAD-XS and PET-MAD, 2 runs (116 atoms): 346 to 398 s each on 16 vCPUs (AMD EPYC).", "r²SCAN relaxation of one of the parted halves, in our DFT code (56 atoms): 11 s on one H100.", "r²SCAN relaxation of one of the parted halves, in our DFT code, 11 runs (56 to 60 atoms): 10 to 15 s each on one H200.", "PBEsol relaxation of a bulk crystal, in our DFT code (8 atoms): 40 s on 16 vCPUs (AMD EPYC).", "PBEsol single point, in our DFT code, 3 runs (56 to 116 atoms): 14 to 29 s each on one H200.", "RPBE relaxation of a bulk crystal, in our DFT code (8 atoms): 20 s on 16 vCPUs (AMD EPYC).", "RPBE single point, in our DFT code, 3 runs (56 to 116 atoms): 15 to 27 s each on one H200.", "r²SCAN transmission in our DFT code, 3 runs (212 atoms): 90 to 136 s each on one H200.", "PBEsol transmission in our DFT code (212 atoms): 76 s on one H200.", "LAK transmission in our DFT code (212 atoms): 102 s on one H200."]}